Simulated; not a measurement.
{"formula": "CuGaRhO4", "space_group": "Imma", "property": "orbital make-up of the electronic states", "method": {"name": "r²SCAN+U (U = 3 eV on Cu), with Löwdin's projections of the states", "program": "our DFT code", "known_error": "In our tests on eleven compounds of Cr to Ni, VASP's U, which acts on other orbitals than our DFT code's, gave the d states 1 to 9 points more of the valence edge, in one made the lowest empty state another band's, and moved the d states' centre up by up to 0.4 eV and the anion's p down by up to 0.6 in the five where those were compared, while another choice of orbitals often changes a share by 10 to 60% of itself."}, "notes": ["Our DFT code projects the states on free atoms' orbitals, made orthogonal by Löwdin's method, and our own script averages over energy, so counts and shares are approximate.", "A shell's centre is the mean energy of the middle 80% of its filled states, over all its element's atoms, and its marks are the means around their 10% and 90% points. Its count includes its share of the bonds, so a formally empty shell has one too.", "What a shell has below the lowest energy that is counted, as in the 2s bands of N, O and F, is left out, so its count can be short.", "Energies are from the valence-band top, and states are counted down to −12 eV, or −17 for Ga 4s. A shell may have gaps between its marks, so its centre is a mean and needn't be a level. Weight in a distant band can pull a mark far out, and the centre too.", "The U lowers the filled states of the shell that it acts on and raises the empty ones, so these figures depend on its size.", "The shares of the highest filled and the lowest empty state are means over any states that are degenerate with them. Those within 0.3 eV can differ, since a flatter band nearby can outweigh that state.", "The rest of the states lies in shells that aren't named, such as most elements' outer s, or in no orbital, as between the atoms. Most metals' empty p shells aren't projected on, so their neighbours' counts and shares take in part of that weight.", "The remaining notes are on the crystal's structure and ground state.", "In our tests on ten oxides and oxychlorides of divalent Cu, the gap in r²SCAN with a U missed measured ones by 0.4 eV on average, and was from 1.0 too narrow to 0.4 too wide.", "r²SCAN+U can choose the wrong magnetic order, or give one to a crystal that really has none.", "Where Cu is beyond divalent, the gap and the moments can be false: r²SCAN with a U gave both to LaCuO₃, whose films are paramagnetic metals (Wang et al., arXiv:2504.07369, 2025)."], "caution": "The crystal's structure or ground state is in some doubt; see the notes after the results.", "values": {"filled_shells": {"Cu 3d": {"electrons_per_atom": 9.3, "centre_eV": -3.58, "lower_mark_eV": -5.7, "upper_mark_eV": -1.7}, "Ga 4s": {"electrons_per_atom": 0.5, "centre_eV": -6.47, "lower_mark_eV": -7.8, "upper_mark_eV": -1.8}, "Ga 4p": {"electrons_per_atom": 0.7, "centre_eV": -5.21, "lower_mark_eV": -6.8, "upper_mark_eV": -2.2}, "Rh 4d": {"electrons_per_atom": 7.3, "centre_eV": -2.26, "lower_mark_eV": -6.4, "upper_mark_eV": -0.2}, "O 2p": {"electrons_per_atom": 5.0, "centre_eV": -4.18, "lower_mark_eV": -6.8, "upper_mark_eV": -1.4}}, "shares_within_0.3_eV_of_the_valence_band_top_percent": {"Rh 4d": 66, "O 2p": 27, "Cu 3d": 5, "Ga 4p": 1, "the rest": 2}, "shares_within_0.3_eV_of_the_conduction_band_bottom_percent": {"Cu 3d": 60, "O 2p": 22, "Rh 4d": 14, "Ga 4p": 1, "the rest": 4}, "shares_of_the_highest_filled_state_percent": {"Rh 4d": 67, "O 2p": 27, "Cu 3d": 4, "the rest": 2}, "shares_of_the_lowest_empty_state_percent": {"Cu 3d": 75, "O 2p": 16, "Rh 4d": 3, "Ga 4p": 1, "Ga 4s": 1, "the rest": 3}}, "structure": {"cell": {"a": 5.753, "b": 5.969, "c": 8.684}, "sites": [["Cu", "4e", 0, 0.25, 0.6231], ["Ga", "4c", 0.25, 0.25, 0.25], ["Rh", "4a", 0, 0, 0], ["O", "8h", 0, 0.0244, 0.2353], ["O", "8i", 0.2378, 0.25, 0.0187]], "relaxed_in": "r²SCAN+U (U = 3 eV on Cu)", "starting_structure": "a calculated one from the Alexandria database"}, "ground_state": {"method": "r²SCAN+U", "program": "our DFT code", "energy_above_hull_meV_per_atom": 31, "magnetic_order": "antiferromagnetic"}, "notes_on_the_results": {"notes": ["The remaining notes are on the crystal's structure and ground state.", "The electrons with a U may settle in several states, and this is the lowest that a search found in this cell."]}, "run_times": {"this_property": ["Our DFT code, r²SCAN+U single point with density of states (28 atoms, 100 k-points, 700-point k-mesh for the density of states, spin-polarised): 2.5 min on 16 vCPUs (Intel Xeon)."]}}